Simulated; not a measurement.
{"series": "AlN with n Ca on cation sites and n Hf on cation sites, in a cell of 48 formula units, as a film at -3% strain", "what_changes": "the number n", "about": "These values are gathered from the members' own records, and the series may have further members that aren't given here. A pair of members is compared in the methods that have both. The methods disagree on it if two put it in opposite orders, each by more than any stated margin, and it's otherwise too close to tell if one is within that margin. Signs are counted likewise. A percentage is null where the mean size is within the margin. Agreement between methods doesn't show that they're right.", "quantities": [{"quantity": "the wurtzite phase's gap, in eV", "methods_and_checks": ["DFT, from structures that the learned potential PET-MAD proposed. Each semilocal functional has its own relaxations, and any other method is a single point on those of r²SCAN+rVV10. A film is a bulk cell, strained from its own composition's stress-free wurtzite phase. The gap counts a defect's level. The nearest checks against measurements follow. The HSE06 gap, against AlScN, AlBN, AlYN and ZnMgO films: 12% off on 13 values (mark 10%); the changes are 39% off; 7 of 8 go the right way. This missed our marks."], "agreement": {"margin": 0.03, "all methods": {"on_each_pair's_order": {"agree": 3, "disagree": 0}}, "r²SCAN against r²SCAN+rVV10": {"on_each_pair's_order": {"agree": 3, "disagree": 0}, "mean_difference": 0.0167, "mean_absolute_difference_as_percent_of_the_mean_size": 0.5}, "PBEsol against r²SCAN+rVV10": {"on_each_pair's_order": {"agree": 3, "disagree": 0}, "mean_difference": -0.533, "mean_absolute_difference_as_percent_of_the_mean_size": 15.5}, "LDA against r²SCAN+rVV10": {"on_each_pair's_order": {"agree": 3, "disagree": 0}, "mean_difference": -0.473, "mean_absolute_difference_as_percent_of_the_mean_size": 13.8}, "HSE06 against r²SCAN+rVV10": {"on_each_pair's_order": {"agree": 3, "disagree": 0}, "mean_difference": 0.787, "mean_absolute_difference_as_percent_of_the_mean_size": 22.9}}}, {"quantity": "the barrier to uniform reversal by the layered hexagonal structure, in meV per formula unit"}, {"quantity": "the barrier on the lowest free path found, in meV per formula unit"}, {"quantity": "the polarisation that reverses by the layered hexagonal structure, in μC/cm²", "methods_and_checks": ["DFT, from structures that the learned potential PET-MAD proposed. Each semilocal functional has its own relaxations, and any other method is a single point on those of r²SCAN+rVV10. A film is a bulk cell, strained from its own composition's stress-free wurtzite phase. The nearest checks against measurements follow, for r²SCAN+rVV10. The polarisation, against the remanent one of AlScN, AlBN, AlYN, AlGdN, GaScN and ZnMgO films: 7% off on 15 values (mark 10%); the changes are 37% off; 6 of 6 go the right way. This met our marks."], "agreement": {"margin": 0.3, "all methods": {"on_each_pair's_order": {"agree": 3, "disagree": 0}}, "r²SCAN against r²SCAN+rVV10": {"on_each_pair's_order": {"agree": 3, "disagree": 0}, "mean_difference": -0.4, "mean_absolute_difference_as_percent_of_the_mean_size": 0.3}, "PBEsol against r²SCAN+rVV10": {"on_each_pair's_order": {"agree": 3, "disagree": 0}, "mean_difference": -0.667, "mean_absolute_difference_as_percent_of_the_mean_size": 0.5}, "LDA against r²SCAN+rVV10": {"on_each_pair's_order": {"agree": 3, "disagree": 0}, "mean_difference": 1.6, "mean_absolute_difference_as_percent_of_the_mean_size": 1.1}}}]}